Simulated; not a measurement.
{"formula": "TaAl3", "space_group": "I4/mmm", "property": "relaxed structure and ground state", "method": {"name": "r²SCAN", "program": "ABINIT 10.8.3", "in_general": "The crystal is relaxed with density functional theory in ABINIT, a plane-wave PAW code, using r²SCAN, a meta-GGA functional, with spin. DFT starts from a learned potential's guess (PET-MAD or PET-OMat) where that lies near the starting structure, and from the starting structure too where the guess goes far. A few collinear magnetic orders are tried wherever a moment survives, and the relaxation keeps the starting symmetry unless such an order lowers it. All this is at 0 K, for perfectly ordered crystals, without zero-point energy, spin–orbit coupling, a Hubbard U or long-range dispersion forces. ABINIT's PAW files are the JTH set, which was made with PBE."}, "structure": {"cell": {"a": 3.838, "c": 8.511}, "sites": [["Ta", "2a", 0, 0, 0], ["Al", "2b", 0, 0, 0.5], ["Al", "4d", 0, 0.5, 0.25]], "relaxed_in": "r²SCAN", "starting_structure": "a measured one from the Crystallography Open Database", "before_relaxation": {"space_group": "I4/mmm", "cell": {"a": 3.841, "c": 8.54}, "sites": [["Ta", "2a", 0, 0, 0], ["Al", "2b", 0, 0, 0.5], ["Al", "4d", 0, 0.5, 0.25]]}}, "values": {"volume_Å3_per_atom": 15.67, "density_g_per_cm3": 6.94, "formation_energy_eV_per_atom": -0.37, "band_gap_eV": 0.0, "magnetic_order": "none"}, "measured": ["Measured at an unlisted temperature: a = 3.841 Å and c = 8.540 Å (Condron et al., Inorganic Chemistry, 2003; COD 4312726). The relaxed volume is 0.5% smaller."], "notes_on_the_results": {"notes": ["Relaxed TaAl₃: space group I4/mmm, 4 atoms in the primitive cell, 15.67 Å³ per atom, 6.94 g/cm³", "Neighbours: Ta has 12 Al (4 at 2.71 and 8 at 2.87 Å) [cuboctahedron]. Al1 has 4 Ta at 2.71 Å and 8 Al at 2.87 Å [cuboctahedron]. Al2 has 8 Al (4 at 2.71 and 4 at 2.87 Å) and 4 Ta at 2.87 Å [cuboctahedron]. The shortest Ta–Ta distance is 3.84 Å.", "Formation energy: −0.370 eV per atom, from bcc Ta (space group Im-3m) and fcc Al (space group Fm-3m).", "Magnetism: no moments survive from a start with parallel spins.", "Band gap (r²SCAN): none, as the valence and conduction bands overlap, by at least 0.45 eV. The density of states at the Fermi level, averaged over about 0.1 eV, is 0.16 per eV per atom."]}, "run_times": {"this_calculation": ["ABINIT, r²SCAN single point (4 atoms, 75 k-points, spin-polarised, light settings): 34 s on 16 vCPUs (Intel Xeon).", "The learned potential PET-OMat, finite-difference Hessian to precondition DFT's relaxation, 2 runs (4 atoms): 8 to 10 s each on 4 vCPUs (Intel Xeon).", "ABINIT, r²SCAN relaxation, 2 runs (4 atoms, 2 steps): 49 s (400 k-points) and 1.8 min (2,025 k-points) on 16 vCPUs (Intel Xeon).", "ABINIT, r²SCAN single point with band energies (4 atoms, 800 k-points, bands at 760 k-points): 2.4 min on 16 vCPUs (AMD EPYC).", "Together these used 90 vCPU-minutes."]}}